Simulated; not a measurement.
{"formula": "K3Ce2EuO6", "space_group": "C2/m", "property": "electric field gradients and quadrupole couplings", "method": {"name": "r²SCAN+U (U = 1 eV on Ce)", "program": "dft", "known_error": "In our tests on 74 crystals, none a known magnet or with a U, 83 quadrupole couplings lay typically 10% from the measured ones, but small ones can be far off, and in four salts with nearly degenerate d orbitals Fe's Mössbauer splittings were mostly 1.6 to 3 times too large."}, "notes": ["The gradients are for atoms at rest. Vzz is the tensor's principal value of largest size. A coupling is the size of eQVzz/h, for the isotope's tabulated quadrupole moment Q (Stone, IAEA, INDC(NDS)-0833, 2021). A site's number counts its element's sites in the structure's order.", "Spin–orbit coupling is left out, which can move the gradients at and beside Ce and Eu. In our tests it moved some heavy elements' by next to nothing, and Bi's in Bi₂Se₃ by over half.", "The gradients are those of the magnetic state, whose order, uneven filling of the orbitals or slight distortion can give a site a gradient or an asymmetry that the structure's symmetry forbids. Where it makes a site's atoms differ, the largest is given. An NQR line leaves out the hyperfine field of that order, which would split it.", "The remaining notes are on the crystal's structure and ground state.", "r²SCAN puts Eu's filled 4f levels too high, which narrows the gap of a compound of divalent Eu or closes it, and its volume can be 5% too small. It also binds trivalent Eu too weakly, by about 0.6 eV for each Eu atom beyond its usual error, in our test against measurement.", "r²SCAN+U can choose the wrong magnetic order, or give one to a crystal that really has none."], "caution": "Some of these results are doubtful; see the notes after them.", "values": {"sites": {"K1": {"Vzz_1e21_V_per_m2": -2.78, "asymmetry": 0.02, "Vzz_axis": "at 40° to its shortest bond (to O)", "isotope": "39K", "quadrupole_coupling_size_MHz": 4.06, "highest_NQR_line_MHz": 2.03}, "K2": {"Vzz_1e21_V_per_m2": -2.73, "asymmetry": 0.01, "Vzz_axis": "at 45° to its shortest bond (to O)", "isotope": "39K", "quadrupole_coupling_size_MHz": 3.98, "highest_NQR_line_MHz": 1.99}, "Ce": {"Vzz_1e21_V_per_m2": null}, "Eu": {"Vzz_1e21_V_per_m2": null}, "O1": {"Vzz_1e21_V_per_m2": 0.84, "asymmetry": 0.84, "isotope": "17O", "quadrupole_coupling_size_MHz": 0.518, "highest_NQR_line_MHz": 0.141}, "O2": {"Vzz_1e21_V_per_m2": 0.86, "asymmetry": 0.84, "isotope": "17O", "quadrupole_coupling_size_MHz": 0.531, "highest_NQR_line_MHz": 0.144}}}, "structure": {"cell": {"a": 6.269, "b": 10.858, "c": 6.547, "beta": 108.62}, "sites": [["K", "2a", 0, 0, 0], ["K", "4g", 0, 0.335, 0], ["Ce", "4h", 0, 0.1668, 0.5], ["Eu", "2d", 0, 0.5, 0.5], ["O", "4i", 0.223, 0, 0.6913], ["O", "8j", 0.2342, 0.3296, 0.6912]], "relaxed_in": "r²SCAN+U (U = 1 eV on Ce)", "starting_structure": "a guess, made by putting other elements into another crystal's structure, and relaxing or resizing it with learned potentials"}, "ground_state": {"method": "r²SCAN+U", "program": "dft", "energy_above_hull_meV_per_atom": 0, "magnetic_order": "ferromagnetic", "kind_of_order_is_decided_in_this_method": false}, "notes_on_the_results": {"notes": ["In 10²¹ V/m², Vzz comes out as +16.4 (asymmetry 0.00) at Ce. That isn't given as a value, since the f shell may be partly filled, and this calculation can't be relied on for which of its orbitals are filled.", "In 10²¹ V/m², Vzz comes out as +14.6 (asymmetry 0.00) at Eu. That isn't given as a value, since the f shell isn't half full, and this calculation can't be relied on for which of its orbitals are filled.", "At O1 and O2, a coarser mesh of k-points may change the gradient by up to a quarter, or by 0.04 × 10²¹ V/m² where it is small.", "Where the asymmetry is near 1, Vzz's sign and axis say little.", "The remaining notes are on the crystal's structure and ground state.", "Its Eu has a moment of about 6 μB, which marks it as trivalent, or nearly so. The real trivalent ion has no moment in its ground state, since its orbital moment, which is left out here, cancels its spin. r²SCAN+U also puts its one empty majority-spin 4f level at or just above the Fermi level, which closes any real gap or makes it far too narrow.", "The magnetic order is undecided, since the lowest states are too close to rank with confidence.", "The electrons with a U may settle in several states, and this is the lowest that a search found in this cell.", "The ground state's Fermi level lies less than 0.1 eV below a gap of about 1.4 eV, with 1 hole between them for every 12 atoms.", "The crystal comes out as a metal with its U, which suits insulators: a U favours moments, and an order of charges or orbitals that would open a gap can be missed."]}, "run_times": {"this_property": ["r²SCAN+U single point with electric field gradients, 2 runs (12 atoms, spin-polarised): 68 s (448 k-points) and 3.4 min (864 k-points) on 16 vCPUs (AMD EPYC)."]}}